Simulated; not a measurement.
{"formula": "MoCrCo2", "space_group": "P4/mmm", "property": "orbital make-up of the electronic states", "method": {"name": "r²SCAN, with Löwdin's projections of the states", "program": "our DFT code", "known_error": "In our tests on 61 crystals, our DFT code and VASP agreed within 0.05 eV on a centre and 1 point on a share nine times in ten, but another choice of orbitals often changes a share by 10 to 60% of itself, and typically moves a centre by 0.1 eV, or by 0.3 for an early metal's d and 0.7 for a metal's p."}, "notes": ["Our DFT code projects the states on free atoms' orbitals, made orthogonal by Löwdin's method, and our own script averages over energy, so counts and shares are approximate.", "A shell's centre is the mean energy of the middle 80% of its filled states, over all its element's atoms, and its marks are the means around their 10% and 90% points. Its count includes its share of the bonds, so a formally empty shell has one too.", "Energies are from the Fermi level, and states are counted down to −12 eV, or −17 for Mo 4d and Cr 3d. A shell may have gaps between its marks, so its centre is a mean and needn't be a level. Weight in a distant band can pull a mark far out, and the centre too.", "Densities of states are of both spins, and are converged to about 5%, except beside narrow peaks and in dips. Those at the Fermi level are averaged over about 0.1 eV, so beside a steep edge they take in its tail.", "The rest of the states lies in shells that aren't named, such as most elements' outer s, or in no orbital, as between the atoms. Most metals' empty p shells aren't projected on, so their neighbours' counts and shares take in part of that weight.", "The remaining notes are on the crystal's structure and ground state.", "r²SCAN puts the magnetic metals Cr, Fe and Co too low in energy beside many of their compounds, so one that has been made can seem unstable, most of all where that element is among its competing phases.", "r²SCAN can give a metal moments that are too large, or that the real one lacks, and can choose the wrong order."], "structure": {"cell": {"a": 3.706, "c": 3.57}, "sites": [["Mo", "1a", 0, 0, 0], ["Cr", "1c", 0.5, 0.5, 0], ["Co", "2e", 0, 0.5, 0.5]], "relaxed_in": "r²SCAN", "starting_structure": "a calculated one from the Alexandria database"}, "values": {"filled_shells": {"Mo 4d": {"electrons_per_atom": 5.4, "centre_eV": -2.97, "lower_mark_eV": -5.0, "upper_mark_eV": -0.8}, "Cr 3d": {"electrons_per_atom": 5.1, "centre_eV": -2.13, "lower_mark_eV": -4.4, "upper_mark_eV": -0.5}, "Co 3d": {"electrons_per_atom": 7.7, "centre_eV": -2.55, "lower_mark_eV": -4.3, "upper_mark_eV": -0.9}}, "states_at_the_fermi_level_per_eV_per_atom": 0.64, "mean_states_per_eV_per_atom_in_ranges_from_the_fermi_level": {"−1.5 to 0 eV": 1.18, "−0.3 to 0 eV": 0.77, "0 to 0.3 eV": 0.61, "0 to 1.5 eV": 1.02}, "shares_at_the_fermi_level_percent": {"Co 3d": 36, "Cr 3d": 35, "Mo 4d": 18, "the rest": 11}, "states_at_the_fermi_level_per_eV_per_atom_of_its_element": {"Mo 4d": 0.47, "Cr 3d": 0.88, "Co 3d": 0.46}}, "ground_state": {"method": "r²SCAN", "program": "our DFT code", "energy_above_hull_meV_per_atom": 195, "magnetic_order": "ferrimagnetic"}, "notes_on_the_results": {"notes": ["Within 1.5 eV of the Fermi level the density of states, per eV and atom and averaged over about 0.1 eV, is highest (1.92) at the lower end of that range. Within 1.5 eV of the Fermi level it is lowest (0.57) at +0.35 eV."]}, "run_times": {"this_property": ["Our DFT code, r²SCAN single point with density of states (8 atoms, 500 k-points, 2,916-point k-mesh for the density of states, spin-polarised): 47 s on 16 vCPUs (Intel Xeon)."]}}